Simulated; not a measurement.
{"material": "amorphous As₁₆Ga₁₀Te₇₄", "nominal_atomic_percent": {"As": 16.0, "Ga": 10.0, "Te": 74.0}, "how_its_cells_were_made": "A learned potential (a NEP) cooled 6 melts of about 100 atoms (starting temperature 1200 K) at 0.7 K/ps, under 0.3 GPa, and another, PET-MAD, annealed them. VASP, in r²SCAN+rVV10 without spin, then relaxed each glass's atoms and volume at 0 K. The melts were cooled under a load, which was chosen to bring six trial glasses near their measured densities. So fast a quench leaves more disorder than a real glass has, and the composition may really crystallise or unmix.", "cell": "Number 2 of 6. One cell's values scatter about the glass's.", "atoms_in_the_cell": {"As": 16, "Ga": 10, "Te": 74}, "structure": {"method": "A learned potential's quench, last relaxed in r²SCAN+rVV10 by our DFT code.", "cubic_cell_side_angstrom": 15.072, "positions_angstrom": {"As": [[3.45, 1.27, 5.36], [0.77, 8.66, 9.98], [11.14, 13.11, 14.32], [8.3, 2.86, 12.0], [3.73, 7.28, 12.12], [2.15, 11.67, 12.91], [13.96, 4.6, 2.72], [12.45, 1.24, 3.67], [12.57, 1.8, 0.01], [8.95, 7.66, 7.88], [11.77, 3.38, 2.6], [14.19, 4.5, 0.23], [10.38, 14.98, 3.41], [3.86, 0.9, 7.79], [1.28, 13.37, 11.37], [10.17, 14.27, 5.78]], "Ga": [[13.47, 13.01, 7.38], [9.14, 8.55, 4.0], [2.48, 6.81, 0.89], [10.07, 9.25, 11.15], [5.79, 11.75, 4.25], [11.13, 0.94, 7.32], [3.18, 9.17, 3.7], [2.76, 13.15, 2.92], [9.23, 13.05, 11.49], [11.61, 6.8, 13.31]], "Te": [[7.15, 0.6, 6.73], [1.33, 4.31, 7.68], [6.67, 15.03, 2.18], [2.72, 10.23, 6.1], [13.84, 0.24, 1.68], [10.91, 4.26, 13.58], [5.22, 7.61, 4.22], [14.47, 9.62, 12.1], [2.92, 3.45, 11.08], [2.89, 14.97, 1.01], [5.98, 11.02, 11.83], [14.11, 10.64, 8.38], [8.17, 12.2, 3.36], [12.52, 14.79, 9.16], [7.91, 4.15, 0.7], [6.65, 1.62, 10.29], [0.7, 13.19, 14.62], [8.02, 9.8, 2.02], [12.78, 3.47, 11.69], [11.05, 6.54, 1.73], [14.22, 1.46, 13.11], [0.37, 12.18, 3.46], [0.7, 2.87, 3.45], [13.35, 4.82, 8.12], [11.8, 8.53, 3.54], [5.27, 3.11, 5.34], [8.2, 13.32, 7.79], [4.07, 13.68, 5.19], [4.21, 1.04, 11.62], [2.47, 12.52, 9.21], [10.22, 0.5, 14.61], [4.82, 7.04, 8.57], [3.08, 9.98, 10.36], [11.91, 7.3, 10.67], [13.93, 12.21, 11.23], [3.6, 8.59, 14.38], [1.35, 0.35, 8.43], [7.68, 5.37, 11.38], [1.26, 6.57, 11.65], [5.71, 10.08, 6.31], [4.65, 1.87, 2.11], [6.33, 6.45, 0.1], [6.75, 2.34, 14.05], [13.58, 7.07, 0.01], [1.59, 5.0, 5.02], [8.66, 12.26, 13.88], [4.53, 12.72, 13.49], [12.38, 10.19, 15.0], [6.79, 13.38, 10.36], [12.97, 2.67, 6.33], [8.58, 1.79, 3.15], [11.93, 12.43, 5.38], [4.66, 4.88, 12.93], [10.78, 0.1, 11.68], [8.69, 5.98, 3.56], [2.42, 7.59, 7.18], [8.96, 2.32, 8.01], [14.51, 8.97, 6.12], [12.61, 6.87, 5.86], [10.78, 4.16, 4.95], [4.26, 3.55, 8.08], [7.01, 5.99, 7.18], [8.74, 9.81, 6.26], [10.1, 5.25, 9.87], [4.61, 5.74, 2.22], [7.77, 8.6, 10.01], [10.7, 11.47, 10.03], [11.46, 12.09, 1.65], [1.68, 4.59, 14.85], [1.04, 7.98, 2.75], [0.45, 10.76, 1.06], [9.97, 8.84, 13.8], [4.26, 11.06, 2.17], [0.13, 14.56, 6.08]]}}, "density": {"method": "The volume that VASP's r²SCAN+rVV10 gave after the learned potential's quench.", "known_error": "It was about 4% under the measured density in 32 chalcogenide glasses and films.", "g_per_cm3": 5.5}, "thermal_conductivity": {"method": "Calculated by the harmonic theory of Allen and Feldman, in r²SCAN+rVV10 without spin, by our plane-wave PAW DFT code. That relaxed the cell's atoms again at its volume, to 0.003 eV/Å, and found its force constants by perturbation theory, at 420 eV and Γ. They were interpolated to 4×4×4 wavevectors, with the long-ranged forces of the Born charges. A mode's diffusivity sums its couplings to the others by the heat flux, and we gave that sum's delta function a Gaussian's standard deviation of 0.28 meV, which is four spacings of the lower half of the modes. The modes have Bose–Einstein statistics, and the structure is frozen at every temperature. Anharmonicity, the long free paths of sound waves, any electrons' heat and a film's interfaces are left out.", "known_error": "It usually reads low, and it failed its check on changes. For about 35 chalcogenide glasses and films at room temperature, it gave a median of about 0.75 of the measured value, and 0.6 to 1.15 for eight in ten. Most bulk selenides read about 0.7, as did Ge₂Sb₂Te₅, the best-measured film, while one laboratory's films and two Te-rich glasses mostly read high. It followed the changes among bulk Ge–Ga–Se glasses, but among like tellurides it did worse than assuming none. Other temperatures are unchecked, and many such glasses soften or crystallise below 600 K.", "at_300_k_w_per_m_k": 0.131, "along_x_y_and_z_at_300_k_w_per_m_k": [0.123, 0.136, 0.133], "by_temperature_w_per_m_k": {"100 K": 0.124, "150 K": 0.128, "200 K": 0.13, "250 K": 0.13, "300 K": 0.131, "400 K": 0.131, "500 K": 0.131, "600 K": 0.132}}, "dielectric_response": {"method": "Perturbation theory in r²SCAN+rVV10 by our DFT code, on one shifted k-point, with the ions' part from the harmonic modes at Γ. One soft mode can dominate that part in a cell.", "known_error": "These weren't checked against measurements, and defect levels in a quenched cell's gap can inflate them. In 99 chalcogenide cells the electronic constant was a median 6% above that of a method in VASP, and the static one 9%. In this cell, the program warned that the k-points may be too few for this response.", "electronic_dielectric_constant": 16.4, "static_dielectric_constant": 34.2, "mean_born_charges_e": {"As": 0.99, "Ga": 2.37, "Te": -0.53}}, "run_times": ["r²SCAN+rVV10 relaxation, perturbation theory with a field and Allen–Feldman sums in our DFT code (100 atoms): 4,572 s on 16 vCPUs (AMD EPYC)."]}